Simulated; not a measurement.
{"formula": "V3W2Si3", "space_group": "Ibam", "property": "relaxed structure and formation energy", "method": {"name": "r²SCAN", "program": "our DFT code", "known_error": "On alloys and other crystals with few anions or none in our tests, it missed measured formation enthalpies by 0.05 eV per atom and volumes by 1.5% on average. Its competing phases and elements may have used any of our builds. Put on one zero, their energies agreed within 0.13 meV per atom in nine of ten, but about one magnetic run in fifty ended in another state."}, "notes": ["A learned potential took the relaxation's first steps, and DFT finished it. No distortion of lower symmetry was looked for, except any that an order of spins or orbitals brings, so the crystal may be unstable against one.", "The values with spin–orbit coupling rest on a further run, with no atom moved. All the others leave it out. In our tests on six compounds, our DFT code and VASP differed by 0.01 eV per atom on average in the coupling's effect on the formation energy.", "The hull is built from a list of measured and predicted phases of these elements, in the same method. Most of those were relaxed by a learned potential and then loosely by DFT, which in a few left the potential's cell as it was.", "In our tests the cohesive energies of 22 transition metals missed by 0.4 eV per atom on average, and a compound carries its elements' errors in proportion.", "The states at the Fermi level are averaged over about 0.1 eV.", "A label such as V1 counts that element's sites, in the structure's order.", "The formation energy is relative to bcc V, bcc W and diamond Si.", "Our list of phases has no other structure of this formula, so none was compared."], "values": {"formation_energy_eV_per_atom": -0.484, "energy_above_hull_meV_per_atom": 0, "cohesive_energy_eV_per_atom": 5.98, "band_gap_eV": 0.0, "states_at_fermi_level_per_eV_per_atom": 0.65, "unenhanced_sommerfeld_coefficient_mJ_per_K2_per_mol_of_atoms": 1.54, "density_g_per_cm3": 9.38, "volume_Å3_per_atom": 13.39, "magnetic_order": "none", "formation_energy_with_spin_orbit_eV_per_atom": -0.473, "band_gap_with_spin_orbit_eV": 0.0, "states_at_fermi_level_with_spin_orbit_per_eV_per_atom": 0.65, "dimensions_of_bonding": 3, "is_polar": false, "nearest_neighbours_Å": {"Si–Si": 2.38, "V–V": 2.38, "V–Si": 2.47, "W–Si": 2.51}, "neighbours": {"V1": "6 V (2 at 2.38 and 4 at 2.97 Å), 4 Si at 2.51 Å and 4 W at 2.95 Å", "V2": "6 Si (1 at 2.47, 3 at 2.54 and 2 at 2.73 Å), 5 W (1 at 2.67 and 4 at 3.10 to 3.20 Å) and 4 V (2 at 2.78 and 2 at 2.97 Å)", "W": "6 Si (1 at 2.51, 3 at 2.55 and 2 at 2.74 Å), 7 V at 2.67 to 3.20 Å and 2 W at 2.80 Å", "Si1": "2 Si at 2.38 Å, 4 V at 2.54 Å and 4 W at 2.55 Å", "Si2": "6 V at 2.47 to 2.73 Å and 4 W (1 at 2.51, 1 at 2.55 and 2 at 2.74 Å)"}, "lowest_mixture_of_other_formulas": [{"formula": "V5W5Si6", "space_group": "Amm2", "share_of_atoms": 0.8, "formation_energy_eV_per_atom": -0.447, "structure_is_from": "Alexandria"}, {"formula": "V5Si3", "space_group": "I4/mcm", "share_of_atoms": 0.2, "formation_energy_eV_per_atom": -0.622, "structure_is_from": "the Materials Project"}], "energy_above_that_mixture_meV_per_atom": -2}, "structure": {"cell": {"a": 9.448, "b": 9.516, "c": 4.766}, "sites": [["V", "4a", 0, 0, 0.25], ["V", "8j", 0.0753, 0.2761, 0], ["W", "8j", 0.2257, 0.5775, 0], ["Si", "4b", 0.5, 0, 0.25], ["Si", "8j", 0.1621, 0.8333, 0]], "relaxed_in": "r²SCAN", "before_relaxation": {"source": "a guess, made by putting other elements into another crystal's structure, and relaxing or resizing it with learned potentials", "space_group": "Ibam", "cell": {"a": 9.428, "b": 9.506, "c": 4.782}, "sites": [["V", "4a", 0, 0, 0.25], ["V", "8j", 0.0745, 0.275, 0], ["W", "8j", 0.226, 0.5776, 0], ["Si", "4b", 0.5, 0, 0.25], ["Si", "8j", 0.1625, 0.8337, 0]]}}, "notes_on_the_results": {"notes": ["The relaxed crystal is itself among the listed phases, one built by analogy with a form of W₂Mo₃Si₃.", "No lower state came from starting with parallel or opposed spins."]}, "run_times": {"relaxation_and_ground_state": ["The learned potential PET-OMat, first guess at the structure, which DFT may not use (16 atoms): 12 s on 4 vCPUs (AMD EPYC).", "Our DFT code, r²SCAN single point, 2 runs (16 atoms): 12 s (144 k-points, light settings) and 13 s (45 k-points, spin-polarised) on 4 vCPUs (AMD EPYC).", "Our DFT code, r²SCAN single point, 9 runs: from 9 s (16 atoms, 144 k-points, spin-polarised, light settings) to 25 s (32 atoms, 72 k-points, spin-polarised, light settings) on 16 vCPUs (AMD EPYC), summing to 2.2 min.", "Our DFT code, r²SCAN relaxation (16 atoms, 180 k-points, 6 steps): 13 s on 16 vCPUs (AMD EPYC).", "Our DFT code, r²SCAN single point with band energies (16 atoms, 256 k-points, bands at 204 k-points): 18 s on 16 vCPUs (AMD EPYC).", "Our DFT code, r²SCAN single point with density of states (16 atoms, 81 k-points, 648-point k-mesh for the density of states): 12 s on 16 vCPUs (AMD EPYC).", "Our DFT code, r²SCAN+SOC single point with density of states (16 atoms, 81 k-points, 648-point k-mesh for the density of states): 38 s on 16 vCPUs (AMD EPYC).", "Together these used 60 vCPU-minutes."]}}